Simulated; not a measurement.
{"formula": "Ba4GaSn3", "space_group": "Pmm2", "property": "Bader charges", "method": {"name": "r²SCAN, with Bader's analysis of the density", "program": "our DFT code", "known_error": "In our tests on over 100 crystals, our DFT code's and VASP's mean charges of an element differed by 0.01 e in the median, and by about 0.3 e at most, in perchlorates, where our DFT code's match a calculation with all the electrons."}, "notes": ["Sites are numbered by element in the order of the structure's list, and are given only where an element's atoms differ by 0.05 e or more.", "A Bader charge is not an oxidation state: in a salt it's usually smaller, and in an alloy it also counts how the atoms share the space.", "Our own script averages the atoms' charges, and gives any maximum of the density on a bond between two like atoms of a non-metal or metalloid to those atoms.", "Electrons between the atoms, as in an electride, count as an atom's unless the density has a maximum there.", "The values leave out spin–orbit coupling."], "caution": "The crystal's structure or ground state is in some doubt; see the notes after the results.", "values": {"mean_charges_e": {"Ba": 1.18, "Ga": -1.01, "Sn": -1.23}, "charges_of_unlike_sites_e": {"Sn1": -1.16, "Sn2": -1.38, "Sn3": -1.16}, "mean_basin_volumes_Å3": {"Ba": 33.2, "Ga": 40.0, "Sn": 46.5}}, "structure": {"cell": {"a": 4.663, "b": 5.283, "c": 12.68}, "sites": [["Ba", "1a", 0, 0, 0], ["Ba", "1b", 0, 0.5, 0.4954], ["Ba", "1c", 0.5, 0, 0.7234], ["Ba", "1d", 0.5, 0.5, 0.2265], ["Ga", "1a", 0, 0, 0.2911], ["Sn", "1b", 0, 0.5, 0.7896], ["Sn", "1c", 0.5, 0, 0.4258], ["Sn", "1d", 0.5, 0.5, 0.9329]], "relaxed_in": "r²SCAN", "starting_structure": "a calculated one from the Materials Project"}, "ground_state": {"method": "r²SCAN", "program": "our DFT code", "energy_above_hull_meV_per_atom": 32, "magnetic_order": "ferromagnetic", "kind_of_order_is_decided_in_this_method": false}, "notes_on_the_results": {"notes": ["The remaining notes are on the crystal's structure and ground state.", "The magnetic order is undecided, since no order with opposed spins was tried. DFT often gives a metal weak moments that the real one lacks, so this one's may not be real."]}, "run_times": {"this_property": ["Our DFT code, r²SCAN single point with Bader charges, 2 runs (8 atoms, 288 k-points, spin-polarised): 60 to 61 s each on 16 vCPUs (AMD EPYC)."]}}